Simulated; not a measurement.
{"formula": "YSnS", "space_group": "P4/nmm", "property": "relaxed structure and formation energy", "method": {"name": "r²SCAN", "program": "dft", "known_error": "On compounds other than oxides and halides in our tests, it missed measured formation enthalpies by 0.06 eV per atom and volumes by 1.6% on average. Its competing phases and elements may have used any of our builds. Put on one zero, their energies agreed within 0.13 meV per atom in nine of ten, but about one magnetic run in fifty ended in another state."}, "notes": ["A learned potential took the relaxation's first steps, and DFT finished it. No distortion of lower symmetry was looked for, except any that an order of spins or orbitals brings, so the crystal may be unstable against one.", "The values with spin–orbit coupling rest on a further run, with no atom moved. All the others leave it out.", "The hull is built from a list of measured and predicted phases of these elements, in the same method. Most of those were relaxed by a learned potential and then loosely by DFT, which in a few left the potential's cell as it was.", "In our tests the cohesive energies of 22 transition metals missed by 0.4 eV per atom on average, and a compound carries its elements' errors in proportion.", "The states at the Fermi level are averaged over about 0.1 eV.", "The formation energy is relative to hcp Y (ferromagnetic in r²SCAN, unlike the real metal; the moments lower that metal by about 40 meV per Y atom), grey Sn and orthorhombic S₈.", "Our list of phases has no other structure of this formula, so none was compared."], "values": {"formation_energy_eV_per_atom": -1.475, "energy_above_hull_meV_per_atom": 79, "cohesive_energy_eV_per_atom": 4.92, "band_gap_eV": 0.0, "states_at_fermi_level_per_eV_per_atom": 0.36, "unenhanced_sommerfeld_coefficient_mJ_per_K2_per_mol_of_atoms": 0.85, "density_g_per_cm3": 5.57, "volume_Å3_per_atom": 23.8, "magnetic_order": "none", "formation_energy_with_spin_orbit_eV_per_atom": -1.477, "band_gap_with_spin_orbit_eV": 0.0, "states_at_fermi_level_with_spin_orbit_per_eV_per_atom": 0.36, "dimensions_of_bonding": 3, "is_polar": false, "nearest_neighbours_Å": {"Y–S": 2.77, "Sn–Sn": 2.82}, "neighbours": {"Y": "5 S (1 at 2.77 and 4 at 2.88 Å) and 4 Sn at 3.45 Å", "Sn": "4 Sn at 2.82 Å and 4 Y at 3.45 Å", "S": "5 Y (1 at 2.77 and 4 at 2.88 Å) [SY₅ square pyramid]"}, "shortest_distances_of_other_pairs_Å": {"Y–Y": 3.99}, "lowest_mixture_of_other_formulas": [{"formula": "Y5S6", "space_group": "C2/m", "share_of_atoms": 0.611, "formation_energy_eV_per_atom": -2.368, "structure_is_from": "Alexandria"}, {"formula": "Y2Sn5", "space_group": "Pmmn", "share_of_atoms": 0.194, "formation_energy_eV_per_atom": -0.549, "structure_is_by_analogy": true}, {"formula": "Sn", "share_of_atoms": 0.194}], "energy_above_that_mixture_meV_per_atom": 79}, "structure": {"origin_choice": 2, "cell": {"a": 3.988, "c": 8.982}, "sites": [["Y", "2c", 0.25, 0.25, 0.3136], ["Sn", "2a", 0.75, 0.25, 0], ["S", "2c", 0.25, 0.25, 0.6222]], "relaxed_in": "r²SCAN", "before_relaxation": {"source": "a calculated one from the Alexandria database", "space_group": "P4/nmm", "origin_choice": 2, "cell": {"a": 4.009, "c": 8.97}, "sites": [["Y", "2c", 0.25, 0.25, 0.315], ["Sn", "2a", 0.75, 0.25, 0], ["S", "2c", 0.25, 0.25, 0.6239]]}}, "notes_on_the_results": {"notes": ["Through its 5 S, Y shares edges with 8 Y, and corners with 4 Y (Y–S–Y 157°). That count leaves out Sn.", "No lower state came from starting with parallel spins."]}, "run_times": {"relaxation_and_ground_state": ["The learned potential PET-MAD, first guess at the structure, which DFT may not use (6 atoms): 10 s on 4 vCPUs (Intel Xeon).", "r²SCAN single point, 5 runs (6 atoms): from 6 s (256 k-points, light settings) to 10 s (256 k-points, spin-polarised, light settings) on 4 vCPUs (Intel Xeon), summing to 42 s.", "r²SCAN relaxation (6 atoms, 294 k-points, 6 steps): 14 s on 4 vCPUs (Intel Xeon).", "r²SCAN single point with band energies (6 atoms, 294 k-points, bands at 160 k-points): 10 s on 4 vCPUs (Intel Xeon).", "r²SCAN single point with density of states (6 atoms, 128 k-points, 1,024-point k-mesh for the density of states): 13 s on 4 vCPUs (Intel Xeon).", "r²SCAN+SOC single point with density of states (6 atoms, 128 k-points, 1,024-point k-mesh for the density of states): 9 s on 16 vCPUs (AMD EPYC).", "Together these used 8.3 vCPU-minutes."]}}